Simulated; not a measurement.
{"property": "migration barrier, by several methods", "host": "ZrO2", "host_structure": "monoclinic", "defect": "interstitial V", "charge": 2, "unpaired_electrons": 3, "definition": "The highest point of the lowest path that was found on which the guest can travel without end in at least one direction, counted from the defect's lowest form (a form is a relaxed local minimum), at a fixed charge and spin. As for diffusion in equilibrium, the path needn't pass through that form, though a guest that starts there has to get out of it first. The guest may take a host atom's site while that atom stays beside it (within 3.3 Å for the lowest form, unless the path has a lower one, and about 4.7 Å on the way, or 0.3 Å more in the larger cell). It leaves out the energy to form the defect, and any trapping at others. That path is r²SCAN's, for travel along [1 0 1]. A rough first look in r²SCAN tried the charges +5, +4, +3 and +2. This one was taken as the lowest of those over part of the gap. It needn't be the stable one at a given Fermi level.", "in_every_method": "The structures are r²SCAN's, in fixed supercells on the host's r²SCAN lattice, and the other methods' values are at those. A method shares the doubts of those that it builds on. There is no zero-point, thermal or spin–orbit term, and the two functionals have no added dispersion term. The number of unpaired electrons is held. A charged cell has a uniform background, and no correction, which would nearly cancel in a barrier.", "check_against_measurements": "The only measured barriers of interstitials in oxides were of H, Li and He in TiO₂, SnO₂ and In₂O₃. The methods agreed far better with each other than with those. The search can miss a lower form or path, which no later method would mend, and a measured barrier can include trapping or be along a harder direction.", "methods": [{"method": "r²SCAN", "program": "dft", "how": "Plane-wave PAW DFT, on the host's r²SCAN lattice, with the supercell fixed and all atoms free. Forms were relaxed from many starts and joined by climbing-image elastic bands, in r²SCAN at 420 eV, in 96 sites with one mean-value k-point. The search then went on from its low forms and hops in 240 sites with the Γ point. In all it took 250 relaxations and 122 bands in r²SCAN. r²SCAN's barrier is from single points on the deciding structures, at 520 eV with one mean-value k-point. Those runs were made earlier, and aren't among the times below.", "known_error": "It missed 5 measured barriers in oxides by 0.42 eV on average (at worst 1.16 too low).", "barrier_eV": 2.31}, {"method": "HSE06", "program": "dft", "how": "r²SCAN's value, plus the change from r²SCAN to HSE06 in self-consistent single points, in 96 sites at 520 eV with one mean-value k-point.", "known_error": "It missed 5 measured barriers in oxides by 0.44 eV on average (at worst 1.17 too low).", "barrier_eV": 2.25}, {"method": "RPA+ on r²SCAN's orbitals", "program": "dft", "how": "r²SCAN's value, plus the change from r²SCAN to exact exchange with random-phase correlation and a local short-range correction, evaluated once on r²SCAN's orbitals. That is for the whole cell of 96 sites at 500 eV, without the cores' correlation, at the one k-point (½, ½, 0).", "known_error": "It missed 5 measured barriers in oxides by 0.47 eV on average (at worst 1.16 too low). Another k-point moved its change by up to 0.24 eV in a test with a small gap, and by 0.03 or less in four others.", "barrier_eV": 2.47, "each_run_with_its_scf": ["38.3 minutes on 32 vCPUs, with 35 GiB", "37.5 minutes on 32 vCPUs, with 35 GiB"]}, {"method": "RPA+ on HSE06's orbitals", "program": "dft", "how": "HSE06's value, plus the change from HSE06 to exact exchange with random-phase correlation and a local short-range correction, evaluated once on HSE06's orbitals. That is for the whole cell of 96 sites at 500 eV, without the cores' correlation, at the one k-point (½, ½, 0).", "known_error": "It missed 5 measured barriers in oxides by 0.47 eV on average (at worst 1.16 too low). Other k-points moved its change by up to 0.05 eV in five hops in Si and Ge.", "barrier_eV": 2.51, "each_run_with_its_scf": ["57.1 minutes on 60 vCPUs, with 50 GiB", "77.4 minutes on 60 vCPUs, with 50 GiB"]}, {"method": "CCSD(T) embedded in RPA+", "program": "dft", "how": "The value in RPA+ on HSE06's orbitals, plus the change when coupled cluster with singles, doubles and perturbative triples replaces it for a region around the defect, in the same cell and at the same k-point. It keeps about 8 to 11 virtual natural orbitals for each occupied one, with an MP2 correction for more. The rest of the crystal stays in RPA+.", "known_error": "It missed 5 measured barriers in oxides by 0.46 eV on average (at worst 1.13 too low). A larger region or more virtual orbitals moved it by up to 0.03 eV in five simple closed-shell hops.", "why_null": "It wasn't run, since a region of whole shells, with all the nearest neighbours of the atoms that change, would have over about 33 occupied orbitals, the limit that was set for these machines' memory.", "barrier_eV": null}], "structures": {"about": "r²SCAN's places in the smaller cell, in Å, of the atoms near the change, at the minimum and then at the saddle, where like atoms are paired by nearness. The saddle needn't lie beside the minimum, so the arrows needn't show a single hop, and an atom's periodic image may be nearer to the guest than the place that is shown.", "unit_cell_ang": [[5.154, 0.0, 0.0], [0.0, 5.226, 0.0], [-0.872, 0.0, 5.259]], "supercell_ang": [[-1.744, 0.0, 10.518], [9.436, 0.0, 5.259], [-0.872, 10.451, 5.259]], "atoms": ["V 0.00 0.00 0.00 → 0.87 -0.23 1.48", "Zr 0.74 0.23 3.72 → 0.14 -0.03 4.48", "O -0.04 0.87 1.79 → -0.36 1.14 1.70", "O 1.82 -1.31 2.50 → 1.92 -1.49 2.51", "O -0.43 1.79 4.39 → -0.53 1.81 4.47", "O -1.04 -0.85 3.49 → -0.95 -1.00 3.16", "O 0.48 1.73 -0.85 → 0.42 1.76 -0.88", "O -0.61 -1.70 0.85 → -0.45 -1.51 0.71", "O -0.08 -0.82 -1.82 → -0.02 -0.96 -1.98", "O 1.41 -1.25 5.11 → 1.50 -1.32 5.24", "O -1.44 -1.73 6.10 → -1.12 -1.30 5.71", "O 2.32 1.38 2.68 → 2.11 1.21 2.58", "O 2.07 -1.13 -0.12 → 2.19 -1.17 -0.01", "O 1.92 1.29 5.29 → 1.78 1.26 5.41", "O -2.24 1.21 0.11 → -2.50 1.33 0.04", "Zr 1.86 0.28 -1.77 → 1.66 0.28 -1.57", "Zr -1.98 -0.22 1.72 → -1.97 -0.14 1.46", "Zr 3.40 -0.15 1.51 → 3.55 -0.16 1.53", "Zr 1.24 2.49 1.08 → 1.17 2.49 1.03", "Zr 1.18 -2.83 1.11 → 1.22 -2.96 1.10", "O -0.82 0.91 7.00 → -0.83 0.93 7.01", "O 2.82 1.33 0.03 → 2.82 1.34 0.06", "Zr -1.35 -2.43 -1.11 → -1.28 -2.35 -1.13", "O -2.93 -1.27 -0.06 → -2.88 -1.25 -0.14", "Zr 0.35 2.47 6.28 → 0.31 2.53 6.40"]}, "run_times": ["r²SCAN single point, in the DFT code, 2 runs (97 atoms): 20 s each on 16 vCPUs (AMD EPYC).", "HSE06 single point, in the DFT code, 2 runs (97 atoms): 188 to 198 s each on 16 vCPUs (AMD EPYC).", "RPA+ single point on r²SCAN's orbitals, in the DFT code, 2 runs (97 atoms): 2,250 to 2,300 s each on 32 vCPUs (AMD EPYC).", "RPA+ single point on HSE06's orbitals, in the DFT code, 2 runs (97 atoms): 3,426 to 4,647 s each on 60 vCPUs (Intel Xeon)."]}